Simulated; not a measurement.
{"material": "amorphous SiO₂/largely crystalline HfO₂ with an oxide layer of 75% Be and 25% Ca", "family": "dipole layers between amorphous silica and largely crystalline hafnia", "design": {"dopant": "Be", "codopant": "Ca", "share": 25}, "added_cations_1e14_per_cm2": {"Be": 5.44, "Ca": 1.81}, "method": "Learned potentials made this structure. NEP89 quenched the two films, and PET-MAD relaxed them, and then, with every mass set to 25 u, melted the middle of the stack at 5000 K, held it at 3200 K for 4.5 ps, cooled it to 1400 K in 9 ps and then to 100 K, and relaxed it. r²SCAN at 500 eV (PAW, Γ point, dipole correction) then relaxed it for up to 12 steps, towards 0.12 eV/Å. Atoms tagged 0 stayed where the potentials put them, and those tagged 2 moved as one body. The undoped stacks' and crystalline oxides' values were calculated beforehand in the DFT code, with the same PAW files. A threshold shift is the vacuum step of a blank, which is the same stack with a layer of HfO₂, less this stack's.", "check_against_measurements": "This method missed its check: for six elements, differences between mean shifts were 0.32 V off, where 0.25 was allowed and predicting no change gives 0.44. That supports a large change's direction, and not its size. The other quantities are unchecked. No measured shift was compared for Be. No measured shift was compared for Ca.", "limits": "There is no silicon channel, gate metal or fixed charge, and the layer was put at the interface by hand. The potentials have no explicit long-range electrostatics. PET-MAD's energies favour large dipoles more than r²SCAN's do, so it probably exaggerates differences between layers. The slab's free faces can set its gap. The melt's height is fixed by an assumed volume for each oxide, which the added thickness mostly repeats.", "note": "This is one small glass. Its step scatters from glass to glass by 0.6 to 1.2 V, depending on the layer, so only the mean of many is a prediction. A state's shares are as the DFT code divides it among the atoms, and another division would give other shares.", "zero_of_the_shifts": "The blank only adds HfO₂ to HfO₂, which should shift nothing, yet its vacuum step lies 0.26 ± 0.05 V from that of the stack with no layer, for an unknown cause. So the zero of these shifts is unsure by about that much, and those from the blank were mostly more negative than the measured ones. This layer's mean shift is negative from the blank and positive from the stack with no layer, so the calculation doesn't show which way it moves a threshold.", "threshold_shift_of_all_cells_V": {"mean": -0.222, "standard_error": 0.069, "cells": 128, "mean_from_the_stack_with_no_layer": 0.042}, "r2SCAN": {"vacuum_step_hafnia_less_silica_eV": -1.204, "slab_gap_eV": 3.86, "highest_filled_state_shares": {"Si": 0.0, "O": 0.93, "Hf": 0.05, "Be": 0.02, "Ca": 0.0}, "lowest_empty_state_shares": {"Si": 0.01, "O": 0.42, "Hf": 0.55, "Be": 0.01, "Ca": 0.01}, "threshold_shift_V": -0.422, "largest_force_left_eV_per_angstrom": 0.793, "dopants": {"Be": {"effective_coordination_number": 3.46, "oxygen_bond_angstrom": 1.605, "share_of_its_oxygens_on_Si": 0.43, "share_of_its_oxygens_on_Hf": 0.81}, "Ca": {"effective_coordination_number": 5.24, "oxygen_bond_angstrom": 2.405, "share_of_its_oxygens_on_Si": 0.45, "share_of_its_oxygens_on_Hf": 0.82}}, "Si_O_Si_bridges": 39, "oxygens_on_one_Si": 18, "O_O_bonds": 0}, "structure_from_the_learned_potentials": {"cell_angstrom": [10.5, 10.5, 28.0], "elements": "Si Si O O Si O O Si O Si Si Si O O O O Si Si O O O O Si O O O O O Si O Si O O O O O Si O Si O Si O O O O O O O O O Si O Si Si Si Si O Si O O O O O Si Si O O O O O O Si O O O O O O Hf O O O O O Hf O O Hf O Hf O O Hf O O O Hf Hf O Hf Hf O O Hf O O O O Hf Hf O Hf Hf Hf O O O O Hf O O O O O O O Hf O Hf Hf O O Hf O O O O Hf Hf Hf O Hf O O O Be Be O O O Ca O Ca O Be O Be O Be Be", "tags": "1001111011100101110100101010010110101001110001111110100011100001001110101122122121122222211111211212222112122221212111122211111121222121212111221111111111111111", "positions_angstrom": [[7.013, 4.447, 16.225], [10.06, 7.42, 6.362], [2.42, 7.739, 7.501], [3.548, 8.411, 9.956], [8.737, 2.214, 11.183], [0.88, 3.497, 9.621], [6.739, 4.516, 10.591], [6.4, 3.985, 6.909], [5.72, 10.48, 10.89], [2.768, 3.065, 13.554], [0.183, 3.102, 15.37], [7.18, 6.887, 6.056], [9.618, 8.591, 7.414], [3.921, 2.037, 13.796], [2.889, 2.609, 8.425], [0.51, 9.481, 9.773], [0.77, 3.292, 11.206], [7.97, 4.471, 9.574], [6.654, 5.325, 5.966], [10.431, 4.635, 11.817], [2.307, 5.9, 5.705], [6.117, 7.909, 5.325], [5.238, 4.938, 10.871], [0.992, 3.598, 6.899], [4.204, 3.982, 10.086], [8.722, 7.001, 5.496], [0.128, 7.262, 11.126], [6.251, 1.048, 8.473], [8.091, 9.01, 7.779], [4.121, 6.914, 14.458], [3.432, 8.661, 8.351], [2.242, 0.746, 10.627], [3.864, 9.875, 12.562], [0.709, 1.144, 8.346], [8.811, 3.151, 9.87], [4.889, 4.062, 7.478], [9.632, 6.038, 11.304], [2.571, 5.163, 8.179], [4.986, 8.916, 5.95], [5.085, 5.206, 12.453], [1.571, 0.138, 9.304], [7.97, 2.982, 12.368], [0.806, 8.001, 5.458], [0.138, 6.085, 7.123], [6.625, 2.439, 6.328], [6.339, 9.931, 13.631], [8.02, 0.911, 10.669], [8.616, 6.122, 12.564], [10.31, 2.034, 11.592], [8.906, 5.76, 9.882], [4.26, 7.473, 11.049], [2.778, 10.134, 8.344], [0.261, 8.883, 11.253], [1.266, 2.675, 8.234], [3.678, 4.028, 8.545], [6.469, 0.862, 6.848], [4.936, 6.353, 10.125], [5.461, 9.724, 12.306], [9.511, 2.554, 14.433], [7.447, 4.266, 8.108], [7.717, 10.283, 6.792], [4.834, 8.659, 7.557], [3.55, 8.438, 5.264], [6.868, 0.243, 9.782], [1.484, 5.181, 6.953], [7.299, 7.582, 7.542], [2.116, 3.234, 12.079], [7.636, 9.408, 9.267], [1.198, 7.311, 14.952], [5.354, 0.035, 5.923], [5.549, 8.11, 11.888], [2.321, 7.546, 5.886], [10.059, 6.678, 16.883], [9.805, 0.899, 18.687], [3.592, 4.389, 22.685], [6.038, 7.883, 22.733], [7.434, 4.898, 14.702], [6.357, 6.132, 20.921], [7.474, 0.884, 21.201], [7.281, 5.802, 17.12], [3.636, 6.128, 20.724], [2.1, 0.816, 19.114], [7.327, 0.256, 16.003], [8.891, 9.631, 20.724], [7.475, 4.383, 21.207], [8.845, 7.884, 22.682], [3.591, 0.884, 22.676], [2.226, 7.881, 21.202], [6.033, 0.879, 22.726], [3.84, 5.462, 15.739], [6.672, 8.107, 15.66], [3.299, 1.683, 16.688], [0.556, 9.928, 18.824], [3.062, 4.632, 14.021], [8.839, 0.886, 22.677], [0.063, 4.713, 15.074], [2.516, 8.435, 13.849], [10.139, 6.131, 22.31], [0.722, 9.872, 14.418], [2.226, 4.383, 21.207], [4.891, 9.629, 22.304], [6.356, 2.634, 20.918], [1.111, 9.632, 20.923], [6.155, 7.618, 17.478], [8.866, 9.045, 14.671], [6.036, 4.378, 22.736], [5.135, 2.745, 18.455], [8.885, 2.637, 20.724], [4.888, 6.13, 22.312], [2.223, 0.883, 21.205], [3.636, 2.639, 20.726], [8.824, 5.966, 18.481], [7.477, 7.881, 21.206], [3.282, 2.451, 18.552], [1.107, 6.131, 20.915], [2.507, 4.282, 19.054], [4.353, 6.593, 17.534], [1.218, 9.783, 16.943], [9.18, 2.814, 18.423], [8.843, 4.389, 22.682], [3.639, 9.629, 20.72], [1.106, 2.632, 20.915], [7.382, 1.466, 18.994], [7.56, 7.549, 18.993], [1.782, 7.905, 19.059], [7.55, 4.152, 19.152], [1.997, 0.621, 15.666], [9.598, 9.49, 12.147], [10.138, 9.631, 22.312], [2.668, 6.215, 18.567], [0.788, 7.879, 22.732], [0.782, 0.883, 22.734], [4.888, 2.632, 22.311], [5.394, 4.278, 16.075], [0.786, 4.379, 22.732], [10.133, 4.509, 18.683], [3.595, 7.882, 22.675], [10.304, 8.534, 15.971], [10.137, 2.632, 22.309], [8.89, 4.233, 13.554], [7.952, 3.265, 16.779], [7.74, 10.361, 17.841], [6.362, 9.63, 20.913], [8.885, 6.134, 20.724], [1.566, 2.511, 14.612], [3.811, 5.83, 13.104], [9.83, 9.684, 13.613], [0.272, 2.468, 16.83], [3.317, 9.797, 15.097], [1.655, 9.13, 12.095], [5.215, 0.972, 15.243], [3.18, 6.988, 12.186], [6.685, 6.927, 13.645], [6.004, 9.471, 18.021], [2.68, 10.26, 11.648], [2.084, 5.578, 16.724], [6.457, 2.788, 19.155], [9.387, 9.113, 17.702], [7.311, 9.486, 14.986], [0.679, 5.957, 15.9]]}, "structure_after_r2SCAN": {"cell_angstrom": [10.5, 10.5, 28.0], "elements": "Si Si O O Si O O Si O Si Si Si O O O O Si Si O O O O Si O O O O O Si O Si O O O O O Si O Si O Si O O O O O O O O O Si O Si Si Si Si O Si O O O O O Si Si O O O O O O Si O O O O O O Hf O O O O O Hf O O Hf O Hf O O Hf O O O Hf Hf O Hf Hf O O Hf O O O O Hf Hf O Hf Hf Hf O O O O Hf O O O O O O O Hf O Hf Hf O O Hf O O O O Hf Hf Hf O Hf O O O Be Be O O O Ca O Ca O Be O Be O Be Be", "tags": "1001111011100101110100101010010110101001110001111110100011100001001110101122122121122222211111211212222112122221212111122211111121222121212111221111111111111111", "positions_angstrom": [[6.844, 4.894, 16.208], [10.06, 7.42, 6.362], [2.42, 7.739, 7.501], [3.59, 8.365, 9.935], [8.696, 2.18, 11.236], [0.868, 3.46, 9.638], [6.709, 4.359, 10.603], [6.4, 3.985, 6.909], [5.615, 10.519, 10.851], [2.544, 3.08, 13.653], [0.023, 3.428, 15.576], [7.18, 6.887, 6.056], [9.618, 8.591, 7.414], [3.416, 1.814, 14.019], [2.889, 2.609, 8.425], [0.522, 9.412, 9.705], [0.73, 3.227, 11.219], [7.943, 4.393, 9.591], [6.654, 5.325, 5.966], [10.393, 4.562, 11.824], [2.307, 5.9, 5.705], [6.117, 7.909, 5.325], [5.257, 4.92, 10.907], [0.992, 3.598, 6.899], [4.159, 4.064, 10.086], [8.722, 7.001, 5.496], [0.2, 7.142, 11.013], [6.251, 1.048, 8.473], [8.091, 9.01, 7.779], [3.894, 6.943, 14.458], [3.432, 8.661, 8.351], [2.166, 0.728, 10.627], [3.757, 9.902, 12.562], [0.709, 1.144, 8.346], [8.784, 3.071, 9.888], [4.889, 4.062, 7.478], [9.658, 5.966, 11.271], [2.571, 5.163, 8.179], [4.986, 8.916, 5.95], [5.06, 5.124, 12.482], [1.549, 0.114, 9.284], [7.988, 2.962, 12.44], [0.806, 8.001, 5.458], [0.138, 6.085, 7.123], [6.625, 2.439, 6.328], [6.221, 10.189, 13.617], [7.938, 0.882, 10.754], [8.664, 6.158, 12.53], [10.274, 1.968, 11.62], [8.872, 5.682, 9.888], [4.334, 7.483, 11.055], [2.778, 10.134, 8.344], [0.241, 8.764, 11.159], [1.266, 2.675, 8.234], [3.678, 4.028, 8.545], [6.469, 0.862, 6.848], [5.14, 6.388, 10.205], [5.359, 9.853, 12.317], [9.279, 2.772, 14.801], [7.447, 4.266, 8.108], [7.717, 10.283, 6.792], [4.834, 8.659, 7.557], [3.55, 8.438, 5.264], [6.824, 0.24, 9.797], [1.484, 5.181, 6.953], [7.299, 7.582, 7.542], [2.069, 3.186, 12.112], [7.612, 9.418, 9.263], [0.955, 7.555, 14.827], [5.354, 0.035, 5.923], [5.526, 8.221, 11.958], [2.321, 7.546, 5.886], [9.906, 6.962, 16.733], [9.018, 1.186, 18.422], [2.67, 4.846, 22.545], [5.115, 8.341, 22.592], [7.386, 5.268, 14.704], [5.435, 6.589, 20.78], [6.552, 1.341, 21.06], [7.073, 6.276, 17.099], [2.714, 6.586, 20.584], [1.304, 1.289, 19.017], [7.231, 0.299, 16.144], [7.968, 10.088, 20.583], [6.552, 4.84, 21.066], [7.922, 8.341, 22.541], [2.669, 1.342, 22.535], [1.303, 8.338, 21.062], [5.11, 1.336, 22.585], [3.591, 5.578, 15.794], [6.314, 8.373, 15.509], [2.821, 1.647, 16.733], [0.007, 10.319, 18.582], [3.038, 4.59, 14.044], [7.916, 1.343, 22.537], [-0.117, 4.967, 14.967], [2.503, 8.362, 13.784], [9.216, 6.588, 22.169], [0.394, 10.123, 14.244], [1.303, 4.84, 21.066], [3.968, 10.087, 22.164], [5.434, 3.091, 20.778], [0.188, 10.089, 20.782], [5.574, 8.014, 17.261], [8.586, 9.092, 14.471], [5.114, 4.836, 22.596], [4.142, 3.374, 18.323], [7.962, 3.094, 20.584], [3.966, 6.587, 22.172], [1.3, 1.341, 21.065], [2.713, 3.097, 20.586], [8.572, 6.827, 18.341], [6.555, 8.338, 21.066], [2.279, 2.918, 18.303], [0.184, 6.588, 20.775], [1.602, 4.812, 18.992], [3.882, 6.881, 17.494], [0.745, 10.191, 16.754], [8.377, 3.271, 18.519], [7.92, 4.846, 22.542], [2.716, 10.086, 20.58], [0.183, 3.089, 20.775], [6.496, 1.718, 18.873], [6.885, 8.283, 18.811], [1.084, 8.298, 18.904], [6.611, 4.389, 19.018], [1.852, 0.733, 15.315], [9.484, 9.296, 11.976], [9.215, 10.088, 22.171], [2.103, 6.627, 18.456], [-0.135, 8.337, 22.592], [-0.141, 1.341, 22.594], [3.965, 3.089, 22.171], [5.267, 4.656, 16.06], [-0.137, 4.837, 22.592], [9.238, 5.041, 18.72], [2.672, 8.34, 22.534], [10.062, 8.809, 15.816], [9.214, 3.09, 22.169], [8.762, 4.312, 13.627], [7.626, 3.604, 16.737], [7.262, 10.465, 18.06], [5.439, 10.088, 20.772], [7.962, 6.591, 20.584], [1.272, 2.75, 14.671], [3.82, 5.791, 13.106], [9.614, 9.72, 13.412], [0.308, 3.181, 17.135], [3.102, 9.701, 15.124], [1.579, 9.072, 12.061], [4.929, 0.772, 15.753], [3.226, 6.942, 12.133], [6.984, 7.302, 13.585], [5.239, 9.893, 17.582], [2.561, 10.25, 11.667], [1.765, 5.756, 16.606], [5.527, 3.192, 18.972], [9.021, 9.112, 17.709], [7.12, 9.715, 14.953], [0.466, 6.23, 15.75]]}, "run_times": ["melt and quench of 2 cells with the learned potential PET-MAD, 64 runs (160 atoms): 3,147 to 11,234 s each on 4 vCPUs (AMD EPYC, Intel Xeon).", "r²SCAN relaxation, 128 runs (160 atoms): 100 to 1,109 s each on 16 vCPUs (AMD EPYC, Intel Xeon).", "HSE06 single point, 4 runs (160 atoms): 388 to 697 s each on 16 vCPUs (AMD EPYC, Intel Xeon)."]}